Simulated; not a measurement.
{"formula": "Eu(SO4)F", "space_group": "Pnma", "property": "Bader charges", "method": {"name": "r²SCAN, with Bader's analysis of the density", "program": "our DFT code", "known_error": "In our tests on over 100 crystals, our DFT code's and VASP's mean charges of an element differed by 0.01 e in the median, and by about 0.3 e at most, in perchlorates, where our DFT code's match a calculation with all the electrons."}, "notes": ["A Bader charge is not an oxidation state: in a salt it's usually smaller, and in an alloy it also counts how the atoms share the space.", "Our own script averages the atoms' charges, and gives any maximum of the density on a bond between two like atoms of a non-metal or metalloid to those atoms.", "The remaining notes are on the crystal's structure and ground state.", "r²SCAN puts Eu's filled 4f levels too high, which narrows the gap of a compound of divalent Eu or closes it, and its volume can be 5% too small. It also binds trivalent Eu too weakly, by about 0.6 eV for each Eu atom beyond its usual error, in our test against measurement.", "Beside the open 4f shell of trivalent Ce, Eu or Yb, the gap in r²SCAN usually opens at the 4f levels, and was 4 to 8 times too narrow in our tests on five oxides.", "r²SCAN can choose the wrong magnetic order, or give one to a crystal that really has none."], "caution": "The crystal's structure or ground state is in some doubt; see the notes after the results.", "structure": {"cell": {"a": 8.513, "b": 7.083, "c": 6.46}, "sites": [["Eu", "4c", 0.0537, 0.25, 0.1546], ["S", "4c", 0.4053, 0.25, 0.8104], ["O", "4c", 0.0149, 0.25, 0.5154], ["O", "4c", 0.2424, 0.25, 0.8775], ["O", "8d", 0.0628, 0.5844, 0.173], ["F", "4c", 0.2933, 0.25, 0.298]], "relaxed_in": "r²SCAN", "starting_structure": "a guess, made by putting other elements into another crystal's structure, and relaxing or resizing it with learned potentials"}, "values": {"mean_charges_e": {"Eu": 2.31, "S": 4.12, "O": -1.42, "F": -0.77}, "mean_basin_volumes_Å3": {"Eu": 14.7, "S": 3.5, "O": 15.6, "F": 15.9}}, "ground_state": {"method": "r²SCAN", "program": "our DFT code", "energy_above_hull_meV_per_atom": 0, "magnetic_order": "ferromagnetic", "kind_of_order_is_decided_in_this_method": false}, "notes_on_the_results": {"notes": ["The remaining notes are on the crystal's structure and ground state.", "Its Eu has a moment of about 6 μB, which marks it as trivalent, or nearly so. The real trivalent ion has no moment in its ground state, since its orbital moment, which is left out here, cancels its spin. r²SCAN also puts its one empty majority-spin 4f level at or just above the Fermi level, which closes any real gap or makes it far too narrow.", "The magnetic order is undecided, since the lowest states are too close to rank with confidence.", "The gap depends on the order: in r²SCAN and on the same k-points, another state, with opposed spins and no net moment, has a gap that is 0.06 eV wider.", "A distortion to a lower symmetry strains the crystal by up to 0.7% and shifts atoms by up to 0.08 Å, which is averaged out in the structure that is given."]}, "run_times": {"this_property": ["Our DFT code, r²SCAN single point with Bader charges (56 atoms, 48 k-points, spin-polarised): 6.2 min on 16 vCPUs (Intel Xeon)."]}}